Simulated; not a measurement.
{"formula": "Ti4CuZn5", "space_group": "P4/mmm", "property": "electric field gradients and quadrupole couplings", "method": {"name": "r²SCAN", "program": "dft", "known_error": "In our tests on 74 crystals, none a known magnet or with a U, 83 quadrupole couplings lay typically 10% from the measured ones, but small ones can be far off, and in four salts with nearly degenerate d orbitals Fe's Mössbauer splittings were mostly 1.6 to 3 times too large."}, "notes": ["The gradients are for atoms at rest. Vzz is the tensor's principal value of largest size. A coupling is the size of eQVzz/h, for the isotope's tabulated quadrupole moment Q (Stone, IAEA, INDC(NDS)-0833, 2021). A site's number counts its element's sites in the structure's order.", "The gradients are those of the magnetic state, whose order, uneven filling of the orbitals or slight distortion can give a site a gradient or an asymmetry that the structure's symmetry forbids. Where it makes a site's atoms differ, the largest is given. An NQR line leaves out the hyperfine field of that order, which would split it.", "The remaining notes are on the crystal's structure and ground state.", "r²SCAN can give a metal moments that are too large, or that the real one lacks, and can choose the wrong order."], "caution": "Some of these results are doubtful; see the notes after them.", "values": {"sites": {"Ti1": {"Vzz_1e21_V_per_m2": 1.44, "asymmetry": 0.0, "isotope": "49Ti", "quadrupole_coupling_size_MHz": 8.6, "highest_NQR_line_MHz": 1.84}, "Ti2": {"Vzz_1e21_V_per_m2": 1.74, "asymmetry": 0.0, "isotope": "49Ti", "quadrupole_coupling_size_MHz": 10.4, "highest_NQR_line_MHz": 2.22}, "Cu": {"Vzz_1e21_V_per_m2": 0.73, "asymmetry": 0.0, "Vzz_axis": "along c", "isotope": "63Cu", "quadrupole_coupling_size_MHz": 3.86, "highest_NQR_line_MHz": 1.93}, "Zn1": {"Vzz_1e21_V_per_m2": -4.52, "asymmetry": 0.0, "isotope": "67Zn", "quadrupole_coupling_size_MHz": 13.3, "highest_NQR_line_MHz": 4.0}, "Zn2": {"Vzz_1e21_V_per_m2": -2.16, "asymmetry": 0.0, "isotope": "67Zn", "quadrupole_coupling_size_MHz": 6.36, "highest_NQR_line_MHz": 1.91}, "Zn3": {"Vzz_1e21_V_per_m2": -4.86, "asymmetry": 0.0, "isotope": "67Zn", "quadrupole_coupling_size_MHz": 14.3, "highest_NQR_line_MHz": 4.3}}}, "structure": {"cell": {"a": 2.802, "c": 18.819}, "sites": [["Ti", "2g", 0, 0, 0.1893], ["Ti", "2g", 0, 0, 0.3967], ["Cu", "1a", 0, 0, 0], ["Zn", "1d", 0.5, 0.5, 0.5], ["Zn", "2h", 0.5, 0.5, 0.0844], ["Zn", "2h", 0.5, 0.5, 0.2926]], "relaxed_in": "r²SCAN", "starting_structure": "a calculated one from the Alexandria database"}, "ground_state": {"method": "r²SCAN", "program": "dft", "energy_above_hull_meV_per_atom": 22, "magnetic_order": "ferrimagnetic", "kind_of_order_is_decided_in_this_method": false}, "notes_on_the_results": {"notes": ["By Löwdin's projections, Cu's d orbitals hold 9.82 electrons, and dxy + dx²−y² − (dxz + dyz)/2 − dz² is 0.00, with z along the axis of Vzz. These counts move charge from anions to cations, so they compare only between sites with like neighbours, and to about 0.03 electron. A positive imbalance makes Vzz more positive, but uneven p orbitals, which aren't counted, often outweigh it.", "At Ti1, Ti2, Zn1, Zn2 and Zn3, a coarser mesh of k-points may change the gradient by up to a quarter, or by 0.04 × 10²¹ V/m² where it is small.", "The remaining notes are on the crystal's structure and ground state.", "The magnetic order is undecided, since the lowest states are too close to rank with confidence."]}, "run_times": {"this_property": ["r²SCAN single point with electric field gradients, 2 runs (10 atoms, spin-polarised): 56 s (1,296 k-points) and 76 s (2,646 k-points) on 16 vCPUs (AMD EPYC).", "r²SCAN single point (10 atoms, 676 k-points, spin-polarised): 25 s on 16 vCPUs (AMD EPYC).", "Together these used 42 vCPU-minutes."]}}